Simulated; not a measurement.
{"formula": "Yb3Rh2H12", "space_group": "P-3m1", "property": "a calculation that gave no result", "of": {"calculation": "an absorption spectrum with spin–orbit coupling", "settings": {"gap": "HSE06", "wavelength": 589, "thickness": 500}}, "method": {"name": "an absorption spectrum with spin–orbit coupling, for the crystal as relaxed in r²SCAN", "program": "dft"}, "notes": ["The remaining notes are on the crystal's structure and ground state.", "r²SCAN binds trivalent Yb too weakly, by about 0.6 eV for each Yb atom beyond its usual error, and divalent YbCl₂ by 0.4, in our tests against measurement. It also puts Yb's filled 4f levels too high, which narrows the gap of a compound of divalent Yb or closes it.", "The ground state's two gaps alone don't show whether spin–orbit coupling has inverted the bands."], "caution": "The crystal's structure or ground state is in some doubt; see the notes after the results.", "structure": {"cell": {"a": 4.832, "c": 8.121}, "sites": [["Yb", "1a", 0, 0, 0], ["Yb", "2d", "1/3", "2/3", 0.364], ["Rh", "2d", "1/3", "2/3", 0.7472], ["H", "6i", 0.1715, 0.8285, 0.6269], ["H", "6i", 0.4936, 0.5064, 0.8675]], "relaxed_in": "r²SCAN", "starting_structure": "a guess, made by putting other elements into another crystal's structure, and relaxing or resizing it with learned potentials"}, "ground_state": {"method": "r²SCAN", "program": "dft", "energy_above_hull_meV_per_atom": 0, "magnetic_order": "none"}, "notes_on_the_results": {"notes": ["With spin–orbit coupling r²SCAN's bands have no gap, against 0.07 eV without it, and a metal's spectrum with the coupling hasn't been set up here.", "The remaining notes are on the crystal's structure and ground state.", "In r²SCAN, a gap as narrow as this crystal's is often half the real one, or less."]}, "run_times": {"this_calculation": ["r²SCAN single point, 2 runs (17 atoms): 8 s (75 k-points) and 14 s (288 k-points) on 4 vCPUs (Intel Xeon).", "r²SCAN+SOC single point with band energies (17 atoms, 196 k-points, with a search for the band edges over many further k-points): 20 s on 16 vCPUs (Intel Xeon).", "Together these used 6.8 vCPU-minutes."]}}